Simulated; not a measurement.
{"formula": "Ba5Pd6Ge6", "space_group": "Im-3m", "property": "electric field gradients and quadrupole couplings", "method": {"name": "r²SCAN", "program": "our DFT code", "known_error": "In our tests on 74 crystals, 83 quadrupole couplings of various elements lay typically 10% from the measured ones, and within 25% four times in five, though small ones can be far off."}, "notes": ["The gradients are for atoms at rest. Vzz is the tensor's principal value of largest size. A coupling is the size of eQVzz/h, for the isotope's tabulated quadrupole moment Q (Stone, IAEA, INDC(NDS)-0833, 2021). A site's number counts its element's sites in the structure's order.", "The gradient at Pd is what is left of large parts that cancel. In our repeats of gradients over 0.3 × 10²¹ V/m² that passed our other checks, our DFT code's and VASP's sizes differed by over a quarter at 3 of 36 sites of Pd and 12 of 55 of Pt."], "caution": "Some of these results are doubtful; see the notes after them.", "values": {"sites": {"Ba1": {"Vzz_1e21_V_per_m2": 0.0}, "Ba2": {"Vzz_1e21_V_per_m2": 15.4, "asymmetry": 0.0, "Vzz_axis": "along ⟨111⟩", "isotope": "137Ba", "quadrupole_coupling_size_MHz": 88.1, "highest_NQR_line_MHz": 44.1}, "Pd": {"Vzz_1e21_V_per_m2": -8.1, "asymmetry": 0.0, "isotope": "105Pd", "quadrupole_coupling_size_MHz": 129, "highest_NQR_line_MHz": 38.8}, "Ge": {"Vzz_1e21_V_per_m2": -2.91, "asymmetry": 0.0, "isotope": "73Ge", "quadrupole_coupling_size_MHz": 13.8, "highest_NQR_line_MHz": 2.3}}}, "structure": {"cell": {"a": 9.378}, "sites": [["Ba", "2a", 0, 0, 0], ["Ba", "8c", 0.25, 0.25, 0.25], ["Pd", "12d", 0.25, 0, 0.5], ["Ge", "12e", 0.3665, 0, 0]], "relaxed_in": "r²SCAN", "starting_structure": "a guess, made by putting other elements into another crystal's structure, and relaxing or resizing it with learned potentials"}, "ground_state": {"method": "r²SCAN", "program": "our DFT code", "energy_above_hull_meV_per_atom": 72, "magnetic_order": "none"}, "notes_on_the_results": {"notes": ["At Pd and Ge, a coarser mesh of k-points may change the gradient by up to a quarter, or by 0.04 × 10²¹ V/m² where it is small."]}, "run_times": {"this_property": ["Our DFT code, r²SCAN single point with electric field gradients (17 atoms, 8×8×8 k-mesh): 9 s on 16 vCPUs (Intel Xeon).", "Our DFT code, r²SCAN single point with electric field gradients (17 atoms, 6×6×6 k-mesh): 31 s on 4 vCPUs (Intel Xeon).", "Together these used 4.5 vCPU-minutes."]}}